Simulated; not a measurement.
{"formula": "LiTaF6", "space_group": "R-3", "property": "infrared spectrum", "method": {"name": "r²SCAN, from the harmonic vibrations at Γ and the Born charges", "program": "dft", "known_error": "In our tests of r²SCAN on 200 measured infrared and Raman lines of 41 crystals, half of the frequencies were within 1.6% and nine in ten within 7%, soft ones worst, but no intensity was compared with a measurement."}, "notes": ["By symmetry, the optical modes are 3Ag + 3Eg, seen in Raman spectra alone; and 4Au + 4Eu, seen in infrared spectra alone.", "Only a few kinds of bond are examined in naming a mode's motion, so it may also stretch others.", "The lines are at their harmonic, transverse frequencies. Stability away from Γ wasn't calculated. Intensities are areas, averaged over directions and for a mole of the formula as it's written. A relative one has the largest as 100, and is null where symmetry forbids the line. Brackets give the direction of the field that is absorbed. Only the main shares of the kinetic energy are given.", "The values leave out spin–orbit coupling.", "The remaining notes are on the crystal's structure and ground state.", "The gap of a halide in r²SCAN is typically 25 to 35% too narrow, by our tests.", "With spin–orbit coupling a gap in r²SCAN is usually too narrow, so it needn't be nearer the real one than the gap without."], "values": {"infrared_active_lines": 8, "strongest_line_cm-1": 573, "its_intensity_km_per_mol": 817, "total_intensity_km_per_mol": 2587, "highest_polar_longitudinal_frequency_cm-1": 674, "lines": [{"frequency_cm-1": 80, "symmetry": "Eg", "relative_intensity": null, "raman_active": true, "kinetic_energy": "F 100%", "motion": "turns TaF₆ groups"}, {"frequency_cm-1": 124, "symmetry": "Ag", "relative_intensity": null, "raman_active": true, "kinetic_energy": "F 100%", "motion": "turns TaF₆ groups"}, {"frequency_cm-1": 147, "symmetry": "Eu (⊥ c)", "relative_intensity": 1, "raman_active": false, "kinetic_energy": "F 99%", "motion": "bends TaF₆ groups"}, {"frequency_cm-1": 167, "symmetry": "Au (∥ c)", "relative_intensity": 0, "raman_active": false, "kinetic_energy": "F 98%", "motion": "bends TaF₆ groups"}, {"frequency_cm-1": 206, "symmetry": "Au (∥ c)", "relative_intensity": 24, "raman_active": false, "kinetic_energy": "F 75%, Ta 21%", "motion": "bends TaF₆ groups"}, {"frequency_cm-1": 207, "symmetry": "Eu (⊥ c)", "relative_intensity": 44, "raman_active": false, "kinetic_energy": "F 71%, Ta 23%", "motion": "bends TaF₆ groups"}, {"frequency_cm-1": 288, "symmetry": "Eg", "relative_intensity": null, "raman_active": true, "kinetic_energy": "F 100%", "motion": "bends TaF₆ groups"}, {"frequency_cm-1": 290, "symmetry": "Ag", "relative_intensity": null, "raman_active": true, "kinetic_energy": "F 100%", "motion": "bends TaF₆ groups"}, {"frequency_cm-1": 319, "symmetry": "Eu (⊥ c)", "relative_intensity": 64, "raman_active": false, "kinetic_energy": "Li 90%"}, {"frequency_cm-1": 325, "symmetry": "Au (∥ c)", "relative_intensity": 36, "raman_active": false, "kinetic_energy": "Li 90%"}, {"frequency_cm-1": 573, "symmetry": "Eu (⊥ c)", "relative_intensity": 100, "raman_active": false, "kinetic_energy": "F 84%", "motion": "stretches Ta–F antisymmetrically"}, {"frequency_cm-1": 577, "symmetry": "Au (∥ c)", "relative_intensity": 47, "raman_active": false, "kinetic_energy": "F 83%", "motion": "stretches Ta–F antisymmetrically"}, {"frequency_cm-1": 578, "symmetry": "Eg", "relative_intensity": null, "raman_active": true, "kinetic_energy": "F 100%", "motion": "stretches Ta–F antisymmetrically"}, {"frequency_cm-1": 703, "symmetry": "Ag", "relative_intensity": null, "raman_active": true, "kinetic_energy": "F 100%", "motion": "stretches Ta–F symmetrically"}]}, "structure": {"cell": {"a": 5.205, "c": 13.618}, "sites": [["Li", "3a", 0, 0, 0], ["Ta", "3b", 0, 0, 0.5], ["F", "18f", 0.0088, 0.4023, 0.2475]], "relaxed_in": "r²SCAN", "starting_structure": "a calculated one from the Materials Project"}, "ground_state": {"method": "r²SCAN", "program": "dft", "energy_above_hull_meV_per_atom": 0, "magnetic_order": "none"}, "notes_on_the_results": {"notes": ["The Born charges, as means over directions and each element's atoms, are 1.30 for Li, 5.09 for Ta and −1.06 for F. A line's dipole needn't follow from the mean Born charges, since their principal values run from −2.00 to −0.59 for F."]}, "run_times": {"this_property": ["r²SCAN DFPT Γ-point phonons, permittivity and Born charges with their ground state (8 atoms, 98 k-points, further k-points of its own for the field's response): 13 s on 16 vCPUs (AMD EPYC)."]}}